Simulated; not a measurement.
{"kind": "a ferroelectric domain wall's energy and its barrier to moving", "material": "HfO₂", "phase": "the polar orthorhombic phase (Pca2₁), with its long axis a, its polar and spacer layers of oxygen stacked along b, and its polar axis c. Its non-polar parent is taken as the cubic fluorite", "condition": "a bulk crystal strained across its polar axis, by −3% in both directions, with c relaxed, as in a film", "wall": "180° wall on (100), with the tetragonal pattern reversed and the polar layers in register", "domains": "B is A under the operation (a,b,−c) about a cation's site of the cubic fluorite. The tetragonal pattern is the oxygen columns' alternating shift along a.", "route": "As the wall moves, the threefold oxygens pass through the cations' plane, into the next tetrahedron along c.", "method": "Plane-wave PAW DFT at 0 K, with no applied field and no zero-point energy, in our DFT code, whose builds are named with the runs below. The main method is r²SCAN+rVV10, on whose forces the structures were relaxed. The periodic cell has 120 sites and two walls, and is 51 Å long. Its first two vectors are the single domain's, and its third was free, under that domain's own stress, so that the energies are enthalpies. The two domains were joined at a plane and relaxed, from 1 start. The learned potential PET-MAD then relaxed 15 shaken or shifted copies of one wall, and DFT tried 3 of the other forms that it found. The step is a climbing elastic band of 7 images, on which one wall moves by 2.54 Å to its next like place, everywhere at once. PET-MAD relaxed 4 starting paths, and DFT 1 of them, with steps that the potential proposed. For those starts and steps, a rough term for long-range electric fields was added to the potential. All that was done again in r²SCAN and PBEsol, each from its own relaxed crystal. The values in LDA and HSE06 are single points on the main method's structures, stretched to each one's own lattice, which tend to agree better than separate relaxations would. Our DFT code's energies are on a 4×4×1 k-mesh through Γ, where the relaxations had it shifted, at a cutoff of 540 eV (510 in HSE06). Its search for lower electronic states was on for each of those points, which were closed shells, without spin. A real wall moves far more easily, by small nuclei and with the help of heat.", "numerical_checks": "In a few early wurtzites and PbTiO₃, VASP's wall energies and barriers on the same structures lay within 3% of these. In 19 walls a search three times as wide changed no energy by over 0.1%, and lowered no barrier by over 3.4 mJ/m² (7%). In short cells of 17 wurtzites and PbTiO₃ the RPA's wall energies lay 3 to 14% over r²SCAN's, and its barriers within 9%. In AgI, CuI and CuBr its energies were 25 to 290% higher, and its barriers up to 41%. In nine fluorites its energies lay within 3%, but for the Pbca wall's, which were about 10 mJ/m² (35 to 71%) lower, and its barriers were up to 54% higher. In longer cells GaN's values moved by under 1%, and the energy and barrier of PbTiO₃'s 90° wall by 1.5 and 11%.", "series": ["The 180° wall on (100), with the tetragonal pattern reversed and the polar layers in register, moving so that the threefold oxygens pass through the cations' plane, into the next tetrahedron along c, in bulk HfO₂ that is strained across its polar axis, changing the biaxial strain"], "lab_check": "No measured wall energy, barrier or binding energy was found for HfO₂ or ZrO₂, so these values are unchecked. Of the first twelve 180° walls calculated in Hf₀.₅Zr₀.₅O₂, the main method's lowest is the one that is locally Pbca, which is the one that has been imaged (PMC8814215). That is a weak test, since earlier calculations agree. A preprint's line scans find more La at two of HfO₂'s walls than in the domains (arXiv:2603.15041), and our mark, set beforehand, was that La paired with a vacancy binds by over 0.05 eV at more than half of the walls. It does so at four of the six that were calculated, one of them by only 0.07 eV, and the other two give no binding, since the vacancy hops. That too is weak, as it tests only a sign, and our rule for telling a hop was settled after those runs.", "wall_energy_mJ_per_m2": {"r²SCAN+rVV10": 121.5, "r²SCAN": 140.8, "PBEsol": 120.7, "LDA": 117.2, "HSE06": 160.3}, "energy_of_the_higher_form_that_the_plain_join_relaxed_to_mJ_per_m2": {"r²SCAN+rVV10": 172.2, "LDA": 180.0, "HSE06": 202.2}, "barrier_to_one_step_mJ_per_m2": {"r²SCAN+rVV10": 59.1, "r²SCAN": 51.9, "PBEsol": 59.5, "LDA": 74.2, "HSE06": 51.6}, "agreement": "The methods agree on the sign of the wall's energy, and span 27% of the largest value. The methods agree on the sign of the barrier, and span 30% of the largest value.", "frame": "The wall lies in the xy plane, with the domain A above it and B below, and a step moves it upwards, so that B grows. From the non-polar parent, A's cations are shifted against its anions towards +x, and B's towards −x, and at a 90° wall both towards +z as well. A row is a line of atoms along x.", "in_r²SCAN+rVV10": {"single_domain": {"lattice_Å": {"a": 5.074, "b": 4.867, "c": 5.148}, "tensile_stress_GPa": {"a": -17.2, "b": -15.8, "c": 0.0}, "change_of_polarisation_as_the_wall_passes_by_Berry_phases_µC_per_cm2": 132.6}, "expansion_across_the_wall_pm": -5, "offset_of_A's_cation_lattice_from_B's_along_x_and_y_pm": [-16, 0], "rows_across_the_wall": {"columns": "element, height above the wall (Å), shift along x (Å) from the middle of its four cations in the cubic parent", "rows": ["O -7.6 0.619", "O -7.6 -0.003", "O -5.1 0.626", "O -5.1 -0.007", "O -2.5 0.653", "O -2.5 -0.022", "O 0.0 1.287", "O 0.0 0.000", "O 2.5 -0.652", "O 2.5 0.022", "O 5.1 -0.626", "O 5.1 0.007", "O 7.6 -0.619", "O 7.6 0.003"]}, "bonds_and_charges": {"about": "An ion's neighbours are the counter-ions within 1.27 times the mean of its three shortest bonds.", "in_a_domain": {"Hf": {"ions_by_number_of_neighbours": {"7": 4}, "shortest_mean_longest_bond_Å": [2.0, 2.117, 2.186], "least_and_most_Bader_charge": [2.72, 2.72]}, "O": {"least_and_most_Bader_charge": [-1.37, -1.35]}}, "within_2.9_Å_of_the_wall": {"O": {"least_and_most_Bader_charge": [-1.37, -1.34]}, "Hf": {"ions_by_number_of_neighbours": {"7": 4}, "shortest_mean_longest_bond_Å": [1.987, 2.126, 2.303], "least_and_most_Bader_charge": [2.71, 2.71]}}, "the_same_at_the_top_of_the_step": {"Hf": {"ions_by_number_of_neighbours": {"6": 1, "7": 3}, "shortest_mean_longest_bond_Å": [1.971, 2.118, 2.326], "least_and_most_Bader_charge": [2.71, 2.72]}, "O": {"least_and_most_Bader_charge": [-1.37, -1.34]}}}, "step": {"wall's_area_in_the_cell_Å2": 25.1, "images'_energies_meV": [0, 11, 63, 92, 83, 89, 64, 14, 0], "share_of_the_step's_dipole_by_formal_charges": [0.0, 0.06, 0.2, 0.35, 0.5, 0.67, 0.81, 0.94, 1.0], "furthest_move": "O, by 0.80 Å", "order": "The cell's 2 moving rows go partly out of step.", "field_that_would_tilt_every_image_below_the_start_to_first_order_MV_per_cm": 6.0}}, "in_r²SCAN": {"lattice_Å": {"a": 5.089, "b": 4.879, "c": 5.161}, "tensile_stress_GPa": {"a": -16.7, "b": -15.6, "c": 0.0}, "change_of_polarisation_as_the_wall_passes_by_Berry_phases_µC_per_cm2": 133.9}, "in_PBEsol": {"lattice_Å": {"a": 5.071, "b": 4.867, "c": 5.149}, "tensile_stress_GPa": {"a": -16.3, "b": -15.0, "c": 0.0}, "change_of_polarisation_as_the_wall_passes_by_Berry_phases_µC_per_cm2": 132.5}, "band_edges": {"about": "On the k-mesh, with the potentials lined up in the middles of the domains.", "r²SCAN+rVV10": {"gap_of_a_single_domain_eV": 4.886, "gap_of_the_cell_with_walls_eV": 4.716, "shifts_of_its_valence_and_conduction_edges_eV": [0.07, -0.1]}, "HSE06": {"gap_of_a_single_domain_eV": 6.035, "gap_of_the_cell_with_walls_eV": 5.868, "shifts_of_its_valence_and_conduction_edges_eV": [0.07, -0.1]}}, "structure_in_r²SCAN+rVV10": {"about": "The atoms within 5.5 Å of the plane where the domains were joined, in Å.", "cell": [[5.148, 0.0, 0.0], [0.0, 4.867, 0.0], [-0.073, -0.096, 50.656]], "atoms": ["Hf 0.083 -0.108 -4.869", "Hf 2.653 2.527 -5.211", "O 1.357 3.401 -3.760", "O 3.936 3.431 -3.828", "O -0.508 0.778 -3.048", "O 2.002 0.801 -4.428", "Hf 0.130 2.533 -2.362", "Hf 2.662 -0.101 -2.679", "O 1.279 4.077 -1.260", "O 3.853 3.698 -1.260", "O 0.298 1.729 -0.502", "O 2.260 1.728 -2.017", "Hf -0.104 -0.101 0.160", "Hf 2.428 2.533 -0.157", "O 1.201 3.401 1.241", "O 3.769 3.431 1.309", "O 0.555 0.801 1.908", "O 3.066 0.778 0.529", "Hf -0.095 2.527 2.692", "Hf 2.475 -0.108 2.350", "O 1.203 3.878 3.754", "O 3.772 3.876 3.836", "O 0.572 1.599 4.425", "O 3.139 1.603 3.130", "Hf -0.088 -0.109 5.230", "Hf 2.483 2.525 4.884"]}, "run_times": ["r²SCAN+rVV10 relaxation of the unit cell in our DFT code, with starts or steps proposed by the learned potential PET-MAD, and its Berry phases, 2 runs (12 atoms): 73 to 81 s each on 8 vCPUs (AMD EPYC).", "r²SCAN+rVV10 relaxations and elastic bands of a clean wall in our DFT code, with starts or steps proposed by the learned potential PET-MAD and a rough term for long-range fields (120 atoms): 4,106 s on 16 vCPUs (AMD EPYC).", "r²SCAN+rVV10 single points in our DFT code, with a search for lower electronic states (120 atoms): 1,304 s on 16 vCPUs (AMD EPYC).", "LDA relaxation of the unit cell in our DFT code, with starts or steps proposed by the learned potential PET-MAD, and its Berry phases, 2 runs (12 atoms): 55 to 117 s each on 8 vCPUs (AMD EPYC).", "LDA single points in our DFT code, with a search for lower electronic states (120 atoms): 263 s on 16 vCPUs (AMD EPYC).", "HSE06 relaxation of the unit cell in our DFT code, with starts or steps proposed by the learned potential PET-MAD, 2 runs (12 atoms): 63 to 98 s each on 8 vCPUs (AMD EPYC).", "HSE06 single points in our DFT code, with a search for lower electronic states (120 atoms): 179 s on one H200.", "r²SCAN relaxation of the unit cell in our DFT code, with starts or steps proposed by the learned potential PET-MAD, and its Berry phases, 2 runs (12 atoms): 61 to 109 s each on 8 vCPUs (AMD EPYC).", "r²SCAN relaxations and elastic bands of a clean wall in our DFT code, with starts or steps proposed by the learned potential PET-MAD and a rough term for long-range fields (120 atoms): 2,741 s on 16 vCPUs (AMD EPYC).", "r²SCAN single points in our DFT code, with a search for lower electronic states (120 atoms): 1,134 s on 16 vCPUs (AMD EPYC).", "PBEsol relaxation of the unit cell in our DFT code, with starts or steps proposed by the learned potential PET-MAD, and its Berry phases, 2 runs (12 atoms): 63 to 84 s each on 8 vCPUs (AMD EPYC).", "PBEsol relaxations and elastic bands of a clean wall in our DFT code, with starts or steps proposed by the learned potential PET-MAD and a rough term for long-range fields (120 atoms): 2,578 s on 16 vCPUs (AMD EPYC).", "PBEsol elastic band in our DFT code, repeated with more images, with starts or steps proposed by the learned potential PET-MAD, 2 runs (120 atoms): 2,932 to 6,599 s each on 16 vCPUs (AMD EPYC, Intel Xeon).", "PBEsol single points in our DFT code, with a search for lower electronic states (120 atoms): 309 s on 16 vCPUs (Intel Xeon)."]}